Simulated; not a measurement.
{"step": "Si3H8* + F* → SiH3SiH2SiH2* + HF*", "face": "ZrSi₂(021)", "about": "Part of a network of reactions for the thermal atomic layer deposition of ZrSi2 on itself. The slab was cut from the crystal at rev-vdW-DF2's lattice (a = 3.698, b = 14.789, c = 3.674 Å), and is 8.9 Å thick, with its lowest 56% of atoms held and Si outermost. In rev-vdW-DF2 it had the lowest surface energy, by only 2.8%, of 36 endings of 9 low-index faces that aren't polar, each in its smallest cell, at chemical potentials midway between those of the film's equilibria with its two neighbouring solids. In rev-vdW-DF2's tests of this slab with Cl, CO and an adatom, a finer k-mesh than the energies' moved an energy of adsorption by up to 0.02 eV (1.3%), a wider cell (where the site was the same) by 0.03 eV (2.3%), and more held layers by 0.10 eV (7.1%), where the percentages are of those energies' mean size. By rev-vdW-DF2's static energies this ending would take up more Si even at the film's Si-poor limit, so a lone fragment here binds to a face that would probably be partly covered.", "method": "Plane-wave PAW DFT in our DFT code. rev-vdW-DF2 made the structures and vibrations, from starts that learned potentials proposed, and r²SCAN+rVV10, optB88-vdW and RPBE are single points on those structures. optB88-vdW is close kin to rev-vdW-DF2, so their agreement shows little, and RPBE has no dispersion, so it binds large fragments too weakly. A star marks what is adsorbed. Each fragment is alone in its cell on a clean face, where a film that grows is crowded and rough. Energies are electronic, with no zero-point energy unless they say so. The slab is Zr18Si36, with its lowest 30 atoms held, in a cell of 0.92 nm² by 27.5 Å, with a dipole correction. Its k-mesh is 2×2 shifted for structures and 3×3 for energies, which are extrapolated from a Gaussian smearing of 0.2 eV. Each energy had a search for lower electronic states. rev-vdW-DF2's also tested for a magnet, and the other methods have spin only where it found one. Wavenumbers are with the slab held still, so by the reduced mass the stretch of a bond to one of its atoms is too low, by up to about half where that atom is much the lighter. Reactants and products are each at their lowest found, and apart, from runs that aren't among those timed here. For a metal complex that any cycle doses, a whole silane, H2, O2, O3 and N2O, that is only among the forms in which it lands from the gas. Atoms count as bonded within 1.22 times the sum of their covalent radii plus 0.1 Å, and hollows of different stacking aren't told apart.", "search": "The learned potential PET-MAD began 36 scans and 80 guesses with the bonds half made, and refined the lowest. Another learned potential climbed from 32 copies of the lowest tops. DFT tried 2 of the lowest paths, and a lower one may exist. Moves between sites and conformers are taken to be faster than the step. One calculator jumped between all these structures, which is the likely cause of any warning on its trajectory's energy.", "known_errors": ["Against 15 barriers of small molecules on Ru, Rh, Ir and NiAl, derived from measurements (three are those of functionals that match molecular beams, one of them RPBE), the mean absolute error was 0.41 eV (46% of the mean size) in rev-vdW-DF2, 0.50 (55%) in r²SCAN+rVV10, 0.35 (39%) in optB88-vdW and 0.16 (18%) in RPBE. On average rev-vdW-DF2 put the 7 from the gas 0.56 eV (77%) too low, the 5 splittings on the surface 0.29 eV (31%) too low and the 3 recombinations 0.28 eV (22%) too high. In rev-vdW-DF2, 29 differences between them of over 0.2 eV (0.87 on average) were 58% off, and 86% had the right sign. So rev-vdW-DF2 missed our pass mark (0.2 eV and 25%, with differences under 50% off and 85% right in sign). RPBE met it. Trends between faces are barely tested. No measured case had a halogen, a precursor or a large ligand, or was on Mo or a silicide.", "A random 162 steps were searched again on PET-MAD alone, about three times as hard and from another seed. In rev-vdW-DF2 its top was over 0.1 eV lower (about 14% of a typical barrier) in 24, and that much higher in 11. Only 10 of the lower ones were converged saddles that lead to the products, and those were at most 0.5 eV lower.", "As a test of the program alone, VASP made r²SCAN+rVV10 single points on the same structures for 1099 steps of smaller fragments without spin. Its barriers differed from our DFT code's by a mean 0.004 eV (0.6% of their mean size), and by at most 0.03."], "outcome": "On the lowest proposed path DFT couldn't converge this step's saddle, so the barrier is only an estimate, which may be too high or too low. The top is no stationary point: DFT relaxed it with its reacting coordinates held where PET-MAD's path was highest, and with springs on any other bond within the adsorbate that was about to part. ", "reaction_energy_eV": {"rev-vdW-DF2": 0.18, "r²SCAN+rVV10": 0.16, "optB88-vdW": 0.3, "RPBE": 0.14, "range": "0.16 eV, 82% of their mean size (0.14 eV without RPBE)", "signs": "agree"}, "in_rev-vdW-DF2": {"apart": {"Si3H8*": "Si to 1 Zr (×2); H to 1 Zr (×2)", "F*": "F to 1 Si and 1 Zr", "HF*": "F to 1 Zr", "SiH3SiH2SiH2*": "Si to 1 Si and 1 Zr; H to 1 Zr (×2); Si to 1 Zr"}, "at_the_top": {"bonds_to_the_slab_Å": {"H6–Zr(s)": [2.23], "H10–Zr(s)": [2.22], "F12–Si(s)": [1.85], "F12–Zr(s)": [2.44, 2.45]}, "own_bonds_Å": {"Si1–H2": 1.49, "Si1–H3": 1.5, "Si1–H4": 1.49, "Si1–Si5": 2.36, "Si5–H6": 1.53, "Si5–H7": 1.51, "Si5–Si8": 2.37, "Si8–H9": 1.51, "Si8–H10": 1.52, "Si8–H11": 1.49}, "bader_charge_e": -0.97, "bader_charges_e": {"Si1": 2.05, "Si5": 1.12, "Si8": 1.9, "F12": -0.87}, "work_function_eV": {"clean": 4.95, "with_it": 4.51}, "d_band_centre_of_the_bonded_atoms_when_clean_eV": 1.3, "largest_move_of_a_slab_atom_Å": 0.37, "wavenumbers_cm-1": "28 46 50 74 98 115 144 169 175 176 287 338 353 372 427 452 466 515 533 555 666 785 810 836 875 888 911 973 1939 1973 2038 2069 2116 2149 2165 2173", "structure_Å": "Si1 0.00 0.00 3.06; H2 -1.44 0.32 2.84; H3 0.26 -0.07 4.53; H4 0.34 -1.32 2.45; Si5 1.42 1.67 2.19; H6 2.06 1.20 0.89; H7 2.64 1.77 3.08; Si8 0.66 3.92 2.20; H9 -0.24 3.93 3.42; H10 -0.28 4.56 1.20; H11 1.79 4.86 2.47; F12 0.49 6.75 0.53; Zr(s) 2.65 0.88 -1.25; Zr(s) -0.22 4.98 -0.98; Zr(s) 1.81 8.06 -1.07; Si(s) -1.03 7.71 0.12"}}, "notes": ["Si3H8* is taken as it lands from the gas, with no full bond from its Si to the slab. A form with one may be much lower, and may be the one in which it lands on another face."], "doubts": ["Some of these results are doubtful; see the notes after them."], "notes_on_the_results": {"doubts": ["Si3H8* has a pose 0.45 eV lower in rev-vdW-DF2 that counts as broken, though its Si–Si distance is only 3.06 Å, so its energy depends on where a bond is taken to end."]}, "run_times": ["a search for a fragment's poses with the learned potential PET-MAD (65 atoms): 460 s on 16 vCPUs (Intel Xeon).", "a search for a step's saddles with the learned potential PET-MAD (66 atoms): 2,321 s on 16 vCPUs (AMD EPYC).", "rev-vdW-DF2 search for a saddle and its ends in our DFT code, with the learned potential PET-MAD choosing the steps (66 atoms): 2,749 s on 16 vCPUs (Intel Xeon).", "rev-vdW-DF2 relaxation of a slab in our DFT code (54 atoms): 18 s on 16 vCPUs (AMD EPYC).", "rev-vdW-DF2 single point on a slab in our DFT code, with a search for lower electronic states, 3 runs (54 to 66 atoms): 10 to 330 s each on 16 vCPUs (AMD EPYC, Intel Xeon).", "r²SCAN+rVV10 single point on a slab in our DFT code, with a search for lower electronic states, 2 runs (54 to 66 atoms): 112 to 227 s each on 16 vCPUs (AMD EPYC, Intel Xeon).", "optB88-vdW single point on a slab in our DFT code, with a search for lower electronic states, 2 runs (54 to 66 atoms): 23 to 75 s each on 16 vCPUs (AMD EPYC, Intel Xeon).", "RPBE single point on a slab in our DFT code, with a search for lower electronic states, 2 runs (54 to 66 atoms): 40 to 42 s each on 16 vCPUs (Intel Xeon).", "searches for saddles and their ends with a learned potential, and not DFT (66 atoms): 33 s on one shared H100.", "rev-vdW-DF2 force constants of an adsorbate by finite differences in our DFT code, 2 runs (66 atoms): 284 to 519 s each on 16 vCPUs (AMD EPYC, Intel Xeon)."]}